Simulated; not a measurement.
{"formula": "InGa7N8", "space_group": "Cm", "property": "core-level shift in X-ray photoemission", "of": {"line": "N 1s", "reference": "TiN, in space group 225"}, "method": {"name": "r²SCAN without spin–orbit coupling, with a core electron taken out of one atom in a supercell of 64 atoms, and the valence electrons relaxed (ΔSCF). Our own script subtracts the reference crystal's result", "program": "VASP 6.6.1, with our DFT code and pydefect 0.10.1 for a charged supercell's images", "known_error": "In our tests on 31 lines of mostly covalent crystals with a gap and no oxygen or halogen, it missed the measured shifts by 0.3 eV on average, usually too high, and by about 0.9 in diamond, AlN and ZnS, while in ionic oxides most shifts were about 1 eV too high."}, "notes": ["The hole leaves the supercell charged. The screening part includes a correction of +0.40 eV for its periodic images, with the electrons' permittivity of 5.6 to 5.8 that our DFT code gives in r²SCAN.", "Counted from the valence band's top, as the known error's measurements of such crystals are too, a shift tells as much of that top as of the atom's charge. Counted from the Fermi level, as most spectra are, the line would lie higher by up to that top's real distance from the conduction band. The top is r²SCAN's, whose error differs between kinds of state, so a small shift between two crystals with unlike tops may be the functional's.", "The sites of N are numbered as the structure lists them, and a value without a site is the mean over its atoms.", "A positive shift is a higher binding energy than the reference's. The initial-state part is from the level's depth in the ground state, and the screening part is positive where the hole is screened less well than in the reference. Satellites, vibrations and surfaces are left out.", "The level's depth is from the crystal's own cell, and the screening part from two runs of the supercell with the same settings, with the hole and without. There the hole's atom is a species of its own, and the others may have softer PAW files.", "The reference was calculated at its measured structure.", "The remaining notes are on the crystal's structure and ground state.", "The gap in r²SCAN is typically 20 to 30% too narrow, by our tests."], "structure": {"cell": {"a": 10.509, "b": 6.455, "c": 7.669, "beta": 133.15}, "sites": [["In", "2a", 0, 0, 0], ["Ga", "2a", 0.0865, 0, 0.6668], ["Ga", "2a", 0.501, 0, 0.0054], ["Ga", "2a", 0.578, 0, 0.6665], ["Ga", "4b", 0.2498, 0.2524, 0.5026], ["Ga", "4b", 0.3363, 0.2496, 0.1729], ["N", "2a", 0.2018, 0, 0.0009], ["N", "2a", 0.2747, 0, 0.6686], ["N", "2a", 0.69, 0, 0.0039], ["N", "2a", 0.7544, 0, 0.6489], ["N", "4b", 0.0246, 0.2636, 0.1807], ["N", "4b", 0.4376, 0.2522, 0.5038]], "relaxed_in": "r²SCAN", "starting_structure": "an ordered model of a disordered alloy, made by putting other elements into a structure from the Materials Project or the Crystallography Open Database and relaxing it with the learned potential PET-OMat"}, "values": {"binding_energy_from_the_valence_band_top_eV": 395.63, "binding_energy_shift_eV": -1.54, "initial_state_part_eV": -2.3, "screening_part_eV": 0.76, "binding_energy_from_the_valence_band_top_by_site_eV": {"N1": 395.56, "N2": 395.76, "N3": 395.78, "N4": 395.49, "N5": 395.47, "N6": 395.76}, "binding_energy_shift_by_site_eV": {"N1": -1.61, "N2": -1.41, "N3": -1.39, "N4": -1.68, "N5": -1.7, "N6": -1.41}, "initial_state_part_by_site_eV": {"N1": -2.35, "N2": -2.17, "N3": -2.12, "N4": -2.45, "N5": -2.48, "N6": -2.18}, "screening_part_by_site_eV": {"N1": 0.74, "N2": 0.76, "N3": 0.73, "N4": 0.77, "N5": 0.78, "N6": 0.77}, "counted_from": "the valence band's top", "reference_counted_from": "the Fermi level"}, "ground_state": {"method": "r²SCAN", "program": "our DFT code", "energy_above_hull_meV_per_atom": 30, "magnetic_order": "none"}, "run_times": {"this_property": ["Our DFT code, r²SCAN DFPT permittivity and Born charges with their ground state (16 atoms, 100 k-points, further k-points of its own for the field's response): 80 s on 16 vCPUs (AMD EPYC).", "pydefect, image-charge correction: 1 s on 4 vCPUs (Intel Xeon).", "Its runs, timed or not, include those on its reference."]}}